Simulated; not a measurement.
{"formula": "ZrS2Br12", "space_group": "R-3m", "property": "refractive index and optical absorption", "method": {"name": "r²SCAN+rVV10 by independent particles, moved to HSE06's gap, without excitons, local fields, phonons or spin–orbit coupling", "program": "dft", "known_error": "In our tests on three crystals of molecules or rare-gas atoms the refractive index was 6 to 9% too high, partly because their relaxed cells are denser than the measured ones."}, "notes": ["The onsets rest on HSE06's gap, which is too narrow in such crystals, and leave out excitons, which lower a real edge and so take back much of that error, or reverse it. In our two tests, that gap lay 0.3 and 0.4 eV above the measured edge of absorption.", "Coordinates of k are in the reciprocal axes of the conventional cell."], "caution": "The crystal's structure or ground state is in some doubt; see the notes after the results.", "values": {"refractive_index_at_long_wavelengths": 2.24, "electronic_permittivity": 5.0, "refractive_index_at_589_nm": 2.51, "refractive_index_at_589_nm_by_polarisation": {"across c": 2.67, "along c": 2.17}, "birefringence_at_long_wavelengths": 0.35, "birefringence_at_589_nm": 0.501, "abbe_number": null, "onset_of_direct_absorption_at_1_per_μm_eV": 2.79, "onset_above_band_gap_eV": 0.2, "onset_of_direct_absorption_at_10_per_μm_eV": 2.94, "direct_absorption_at_589_nm_per_μm": 0, "efficiency_of_an_ideal_solar_cell_0.5_μm_thick_by_direct_absorption_percent": 7.1}, "structure": {"cell": {"a": 11.711, "c": 13.997}, "sites": [["Zr", "3a", 0, 0, 0], ["S", "6c", 0, 0, 0.2913], ["Br", "18h", 0.0997, 0.9003, 0.6416], ["Br", "18h", 0.1038, 0.8962, 0.1132]], "relaxed_in": "r²SCAN+rVV10", "starting_structure": "a calculated one, made by putting other elements into a structure from the Materials Project or the Crystallography Open Database and relaxing it with the learned potential PET-OMat"}, "ground_state": {"method": "r²SCAN+rVV10", "program": "dft", "energy_above_hull_meV_per_atom": 22, "magnetic_order": "none"}, "notes_on_the_results": {"notes": ["Every transition is moved up by 0.61 eV, which makes the least direct gap 2.71 eV, as in HSE06. The band gap in HSE06 is 2.59 eV, and without phonons nothing is absorbed between the two.", "The transition across r²SCAN+rVV10's least direct gap, at the zone-boundary point k = (0, 1, 0.5), is weak: its Kane energy 2|p|²/m is 0.79 eV, as a mean over polarisations (0.00 across c and 2.4 along c). The first transition at that point whose mean Kane energy is 1 eV or more lies 0.20 eV higher.", "Some polarisation reaches 1 per μm at 2.71 eV, and at 2.83 eV all of them do, a spread of 0.12 eV. By axis, it is first reached at 2.83 eV across c and 2.71 eV along c.", "Up to 10 eV, the mean ε₂, smoothed by 0.1 eV, has peaks of 10 at 3.3 eV, 1.9 at 6.7 eV and 1.7 at 8.0 eV.", "The mean index rises by 0.3349 from 656 to 486 nm, for an Abbe number of 4.5, which doesn't count, since the crystal absorbs at or near those wavelengths.", "Sunlight (AM1.5G) offers 5.1 mA/cm² above the band gap of 2.59 eV, of which a film 500 nm thick on a mirror, with no reflection at its front, absorbs 3.4 by direct transitions. With only the radiative loss of a perfect absorber with that gap, a film's efficiency would be 7.1%.", "The remaining notes are on the crystal's structure and ground state.", "The crystal's relaxation moved far from the starting structure.", "In our tests on crystals of molecules, so narrow a gap in r²SCAN+rVV10 was typically 25 to 40% narrower than HSE06's."]}, "run_times": {"this_property": ["HSE06 single point with band energies (15 atoms, 3×3×3 k-mesh, bands at 3 k-points): 49 s on 16 vCPUs (Intel Xeon).", "r²SCAN+rVV10 single point with independent-particle optics (15 atoms, 32 k-points, 153 bands, k·p interpolation between the k-points): 97 s on 4 vCPUs (Intel Xeon).", "r²SCAN+rVV10 single point with independent-particle optics (15 atoms, 32 k-points, 1 k-point for the optics, 37 empty bands): 44 s on 4 vCPUs (Intel Xeon).", "Together these used 22 vCPU-minutes."]}}